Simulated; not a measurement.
{"formula": "LaMoF6", "space_group": "C2/m", "property": "orbital make-up of the electronic states", "method": {"name": "r²SCAN+U (U = 2.7 eV on Mo), with Löwdin's projections of the states", "program": "our DFT code", "known_error": "In our tests on eleven compounds of Cr to Ni, VASP's U, which acts on other orbitals than our DFT code's, gave the d states 1 to 9 points more of the valence edge, in one made the lowest empty state another band's, and moved the d states' centre up by up to 0.4 eV and the anion's p down by up to 0.6 in the five where those were compared, while another choice of orbitals often changes a share by 10 to 60% of itself."}, "notes": ["Our DFT code projects the states on free atoms' orbitals, made orthogonal by Löwdin's method, and our own script averages over energy, so counts and shares are approximate.", "A shell's centre is the mean energy of the middle 80% of its filled states, over all its element's atoms, and its marks are the means around their 10% and 90% points. Its count includes its share of the bonds, so a formally empty shell has one too.", "What a shell has below the lowest energy that is counted, as in the 2s bands of N, O and F, is left out, so its count can be short.", "Energies are from the valence-band top, and states are counted down to −12 eV. A shell may have gaps between its marks, so its centre is a mean and needn't be a level. Weight in a distant band can pull a mark far out, and the centre too.", "The U lowers the filled states of the shell that it acts on and raises the empty ones, so these figures depend on its size.", "The shares of the highest filled and the lowest empty state are means over any states that are degenerate with them. Those within 0.3 eV can differ, since a flatter band nearby can outweigh that state.", "The rest of the states lies in shells that aren't named, such as most elements' outer s, or in no orbital, as between the atoms. Most metals' empty p shells aren't projected on, so their neighbours' counts and shares take in part of that weight.", "The d shell of La is wide enough to take in part of the neighbours' states, so its weight in the filled states can be too high.", "The f shell of La is empty in the free atom, so its count is mixed in from other states, and its weight in the filled states depends much on the projection.", "r²SCAN puts the empty f levels of La too low, so their share of the lowest empty states can be too high.", "The remaining notes are on the crystal's structure and ground state.", "The gap in r²SCAN+U may be too narrow, but a U on Mo or W can also open a gap in a crystal that is really a metal.", "r²SCAN+U can choose the wrong magnetic order, or give one to a crystal that really has none."], "caution": "The crystal's structure or ground state is in some doubt; see the notes after the results.", "structure": {"cell": {"a": 6.661, "b": 6.4, "c": 5.652, "beta": 108.71}, "sites": [["La", "2a", 0, 0, 0], ["Mo", "2d", 0, 0.5, 0.5], ["F", "4i", 0.1828, 0, 0.4461], ["F", "8j", 0.1058, 0.2994, 0.8031]], "relaxed_in": "r²SCAN+U (U = 2.7 eV on Mo)", "starting_structure": "a calculated one from the Alexandria database"}, "values": {"filled_shells": {"La 5d": {"electrons_per_atom": 0.8, "centre_eV": -5.11, "lower_mark_eV": -6.2, "upper_mark_eV": -3.3}, "La 4f": {"electrons_per_atom": 0.2, "centre_eV": -4.23, "lower_mark_eV": -5.6, "upper_mark_eV": -2.5}, "Mo 4d": {"electrons_per_atom": 3.8, "centre_eV": -2.39, "lower_mark_eV": -6.0, "upper_mark_eV": -0.1}, "F 2p": {"electrons_per_atom": 5.5, "centre_eV": -4.3, "lower_mark_eV": -5.8, "upper_mark_eV": -3.2}}, "shares_within_0.3_eV_of_the_valence_band_top_percent": {"Mo 4d": 69, "F 2p": 27, "La 5d": 1, "the rest": 3}, "shares_within_0.3_eV_of_the_conduction_band_bottom_percent": {"La 4f": 98, "Mo 4d": 1, "F 2p": 1}, "shares_of_the_highest_filled_state_percent": {"Mo 4d": 66, "F 2p": 31, "the rest": 3}, "shares_of_the_lowest_empty_state_percent": {"La 4f": 97, "Mo 4d": 2}, "other_spins_edge_below_the_valence_band_top_eV": 2.87, "other_spins_edge_above_the_conduction_band_bottom_eV": 0.0, "top_and_bottom_have_opposite_spins": true}, "ground_state": {"method": "r²SCAN+U", "program": "our DFT code", "energy_above_hull_meV_per_atom": 89, "magnetic_order": "ferromagnetic", "kind_of_order_is_decided_in_this_method": false}, "notes_on_the_results": {"notes": ["The remaining notes are on the crystal's structure and ground state.", "The magnetic order is undecided, since the lowest states are too close to rank with confidence."]}, "run_times": {"this_property": ["Our DFT code, r²SCAN+U single point with density of states (8 atoms, 180 k-points, 1,859-point k-mesh for the density of states, spin-polarised): 29 s on 16 vCPUs (AMD EPYC)."]}}